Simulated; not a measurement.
{"formula": "Cu8Ge2As", "space_group": "Immm", "property": "Bader charges", "method": {"name": "r²SCAN, with Bader's analysis of the density", "program": "our DFT code", "known_error": "In our tests on over 100 crystals, our DFT code's and VASP's mean charges of an element differed by 0.01 e in the median, and by about 0.3 e at most, in perchlorates, where our DFT code's match a calculation with all the electrons."}, "notes": ["Sites are numbered by element in the order of the structure's list, and are given only where an element's atoms differ by 0.05 e or more.", "A Bader charge is not an oxidation state: in a salt it's usually smaller, and in an alloy it also counts how the atoms share the space.", "Our own script averages the atoms' charges, and gives any maximum of the density on a bond between two like atoms of a non-metal or metalloid to those atoms.", "Electrons between the atoms, as in an electride, count as an atom's unless the density has a maximum there."], "structure": {"cell": {"a": 4.036, "b": 5.965, "c": 12.034}, "sites": [["Cu", "4g", 0, 0.2781, 0], ["Cu", "4i", 0, 0, 0.1674], ["Cu", "8l", 0, 0.2335, 0.3421], ["Ge", "4j", 0.5, 0, 0.3261], ["As", "2b", 0, 0.5, 0.5]], "relaxed_in": "r²SCAN", "starting_structure": "a calculated one from the Alexandria database"}, "values": {"mean_charges_e": {"Cu": 0.1, "Ge": -0.18, "As": -0.48}, "charges_of_unlike_sites_e": {"Cu1": 0.12, "Cu2": 0.13, "Cu3": 0.08}, "mean_basin_volumes_Å3": {"Cu": 12.1, "Ge": 15.4, "As": 17.3}}, "ground_state": {"method": "r²SCAN", "program": "our DFT code", "energy_above_hull_meV_per_atom": 81, "magnetic_order": "none"}, "run_times": {"this_property": ["Our DFT code, r²SCAN single point with Bader charges (11 atoms, 648 k-points): 73 s on 4 vCPUs (Intel Xeon)."]}}